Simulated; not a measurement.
{"property": "capture of carriers at a defect's level", "host": "wurtzite AlN", "formula": "AlN", "space_group": "P6_3mc", "defect": "B on a site of Al next to Li on a site of Al", "symbol": "B_Al–Li_Al", "level": "(+2/+1)", "series": ["Capture at the levels of B_Al–Li_Al in wurtzite AlN", "Capture at the (+2/+1) level of B_Al in wurtzite AlN, alone and with a neighbouring defect", "Capture at the (+2/+1) level of Li_Al in wurtzite AlN, alone and with a neighbouring defect"], "method": "Every value is calculated by DFT, and not measured, in our plane-wave PAW DFT code. Each is under its method's name: the screened hybrid HSE06; DD-r²SCAN, which is r²SCAN with a share of 1/ε∞ = 0.236 of unscreened exact exchange; the middle-range hybrid HISS; or plain r²SCAN, whose gap is too narrow. The cell has 160 sites, on r²SCAN's lattice, with one mean-value k-point and smooth cutoffs centred on 480 eV (HSE06 and HISS) and 510 eV (DD-r²SCAN and r²SCAN). Each charge's start came from a search of many sites, shapes and spins in r²SCAN and HSE06, on an earlier build. HSE06 relaxed those starts. To find two states that a downhill path joins, one charge's structure is then given the other charge and relaxed. Each method relaxed both states at those spins, and followed each along the line through the minima, with closed shells kept unpolarised. Lower electronic states were searched for at both minima's structures, and not at the other points. The points take a looser SCF tolerance than the default, which moved a test's energy by under 0.2 meV. Where the carrier leaves its orbital on the defect, the difference of the two curves is extended as a straight line. Levels have Kumagai and Oba's correction (Phys. Rev. B 89, 195205), and count from that method's own band edges. The ions beyond the cell are added, as a second vibration that a point charge displaces, to the relaxation energies, Huang–Rhys factors, light, barriers and cross-sections. Cross-sections follow Alkauskas, Yan and Van de Walle (Phys. Rev. B 90, 075202), on each method's anharmonic curves. All take HSE06's electron–phonon coupling with the bands within 26 meV of the edge, uncorrected for the cell's charge, and a point charge's Sommerfeld factor at HSE06's harmonic mean mass. That analysis is by our own code. There is no spin–orbit coupling, dispersion term, vibrational entropy or narrowing of the gap by vibrations.", "lab_check": {"result": "This kind missed most of the marks that were set before it was compared with measurements. Only its levels passed. The figures are HSE06's, mostly for Si, Ge and GaN, and no gate oxide or silicon nitride was checked.", "levels": "Passed in HSE06 and DD-r²SCAN, and missed in the other two. 55 of 57 were found, and missed by 0.13 eV on average (10% of the gap), and by up to 0.67. DD-r²SCAN's missed by 0.13, HISS's by 0.18 and r²SCAN's by 0.28. Differences within a host missed by 0.14 eV, which is 90% of their mean size, though those over 0.2 eV had the right sign in 93% of pairs. The only three in oxides (Ga₂O₃ and ZnO) were all about 0.4 eV too shallow (34 to 71% of their depth). HSE06's gaps of GaN and AlN are 8% too narrow, and the other hybrids' 5 to 16% too wide. Oxides' gaps may be further off.", "relaxation_energies": "Missed. 20 were too large by 0.17 eV on average (53% of the measured mean), as an offset and not a factor, and the other hybrids' were larger still. In GaN about 0.07 eV of that comes from how the measured ones are defined. Changes within a host were good to 28%, and those over 0.1 eV had the right sign in 96% of pairs. Ten phonon energies were 37% too low, largely as they leave out the ions beyond the cell.", "light": "Missed. All 16 energies were too low, by 0.45 eV on average (17%; DD-r²SCAN's missed by 12% and HISS's by 11%) and by up to 1.3 in ZnO, though changes over 0.2 eV within a host all had the right sign. Ten widths in GaN were within 11% on average, but their order was unreliable.", "cross_sections": "Missed badly. 30 of 44 got a value. The 16 that release under three times their relaxation energy were off by a median factor of 10, and by up to 10⁵. The other 14 were off by a median factor of about 6,000, and by up to 10¹⁰ or more, nearly all too low, as were all 7 at attractive centres.", "barriers": "Missed. The cross-sections' own had a value for only 11, which missed by 0.02 eV on average, or as much as their size. Of the 16 classical barriers on the curves, 8 were under 0.1 eV, and the rest were 0.12 to 2.3 eV. So a high barrier or a small cross-section here doesn't show that the real capture is slow."}, "known_error": "A random sample, of 69 levels of 25 defects, was repeated in HSE06 in a cell about twice as large, at one k-point. In gaps over 2 eV the levels moved by 0.3% of the gap on average, the relaxation energies by 1.5% of their mean and the barriers by 5% of theirs. In narrower gaps those were 1.3%, 7% and 27%, the last mostly in a few cases. Cross-sections typically moved under twofold, but at worst by over 10⁵ (in Ge). By the later, fuller set of those repeats, about one in nine distances between the minima, and one in seven Huang–Rhys factors, moved by 10% or more. Searching 26 crossings in all coordinates changed their barriers by about 20% of their mean, and lowered 5 by over 0.1 eV. In a small cell, VASP's HSE06 repeated 172 sums of the two relaxation energies to 0.3% of their mean in the wider gaps, and to 0.5% in the narrower. In one more it ended in another electronic state, and was 55% higher. A barrier that rests on an extended curve is rough. Searching 61 defects again, with three times the random moves, found a lower state at 7 of their 183 stable charges (4%).", "definitions": "Q is the mass-weighted distance along the straight line from the higher charge's minimum (x = 0) to the lower's (x = 1). A charge's relaxation energy is its energy at the other's structure above its own minimum. Its phonon energy is from the cell's curvature along Q about that minimum, and its Huang–Rhys factor counts the phonons in its relaxation. A barrier on the curves is the least classical energy at which the two states meet, with the carrier at its band's edge. Tunnelling or a crossing off the line can make a real activation energy far lower, and a repulsive centre's field adds to it. Marcus's is (released − λ)²/4λ, for the mean relaxation energy λ, where the two are within twofold. A capture is inverted if it releases more than the final charge's relaxation energy. Light's energies are vertical ones, between the level and that band's edge. They're given where they lie in the gap and both charges keep the carrier on the defect, and don't show that it glows. A width is at half height, for a Gaussian. It takes one vibration along the line for all those in the cell, and so is narrower than they would give wherever soft and stiff ones both take part. A cross-section is for direct capture by many phonons alone, into one final structure, and is the coefficient over √(3kT/m), with the density-of-states mass. It leaves out capture through excited or hydrogen-like states, other vibrations, Auger capture and light, so a real one can be far larger. The carrier is taken to be in its band, though many oxides trap holes by themselves. A host's atom between the sites, with an empty site beside it, has sometimes just swung aside by about 1 Å, with its bonds whole. A small v is a vacancy.", "notes_with_values_in_HSE06_unless_they_name_another_method": ["Some of these results are doubtful; see the notes after them."], "band_gap_eV": {"HSE06": 5.59, "DD-r²SCAN": 6.65, "HISS": 6.62, "r²SCAN": 4.91}, "level_above_valence_band_eV": {"HSE06": 0.35, "DD-r²SCAN": 0.89, "HISS": 0.82, "r²SCAN": -0.11}, "distance_between_the_minima_u½Å": {"HSE06": 1.27, "DD-r²SCAN": 1.29, "HISS": 1.32, "r²SCAN": 1.06}, "longest_move_of_an_atom_Å": {"HSE06": 0.13, "DD-r²SCAN": 0.13, "HISS": 0.13, "r²SCAN": 0.11}, "part_of_each_relaxation_energy_from_ions_beyond_the_cell_eV": 0.2, "states": [{"charge": 2, "net_spin_μB": 2, "structure_in_HSE06": "One N lies 0.96 Å from a 4-fold site of Al, with 1 N at 1.42 Å and 1 B at 1.48 Å. One B lies 0.53 Å from a 4-fold site of Al, with 3 N at 1.47 to 1.48 Å. One Li lies on a 4-fold site of Al, with 3 N at 1.86 to 2.13 Å. A 4-fold site of N is empty, 1.61 Å from the N, 2.21 Å from the B and 2.11 Å from the Li.", "relaxation_energy_eV": {"HSE06": 0.65, "DD-r²SCAN": 0.82, "HISS": 0.95, "r²SCAN": 0.41}, "phonon_energy_meV": {"HSE06": 55, "DD-r²SCAN": 58, "HISS": 60, "r²SCAN": 50}, "Huang_Rhys_factor": {"HSE06": 10.0, "DD-r²SCAN": 12.0, "HISS": 14.0, "r²SCAN": 5.9}}, {"charge": 1, "net_spin_μB": 1, "structure_in_HSE06": "One N lies 0.95 Å from a 4-fold site of Al, with 1 N at 1.42 Å and 1 B at 1.47 Å. One B lies 0.53 Å from a 4-fold site of Al, with 3 N at 1.47 to 1.48 Å. One Li lies on a 4-fold site of Al, with 3 N at 1.91 to 1.94 Å. A 4-fold site of N is empty, 1.61 Å from the N, 2.22 Å from the B and 2.18 Å from the Li.", "relaxation_energy_eV": {"HSE06": 0.9, "DD-r²SCAN": 0.97, "HISS": 1.02, "r²SCAN": 0.71}, "phonon_energy_meV": {"HSE06": 63, "DD-r²SCAN": 64, "HISS": 65, "r²SCAN": 63}, "Huang_Rhys_factor": {"HSE06": 13.0, "DD-r²SCAN": 14.0, "HISS": 14.0, "r²SCAN": 9.8}}], "electron_capture": {"reaction": "B_Al–Li_Al(+2) + e⁻ → B_Al–Li_Al(+1)", "centre": "attractive", "energy_released_eV": {"HSE06": 5.25, "DD-r²SCAN": 5.75, "HISS": 5.8, "r²SCAN": 5.01}, "barrier_rests_on_an_extended_curve_in": "HSE06, DD-r²SCAN, HISS and r²SCAN", "barrier_on_the_curves_eV": {"HSE06": "over 2.5", "DD-r²SCAN": "over 2.5", "HISS": "over 2.5", "r²SCAN": "over 2.5"}, "Marcus's_barrier_eV": {"HSE06": "over 2.5", "DD-r²SCAN": "over 2.5", "HISS": "over 2.5", "r²SCAN": "over 2.5"}, "emitted_light_eV": {"HSE06": 4.34, "DD-r²SCAN": 4.79, "HISS": 4.77, "r²SCAN": 4.3}, "its_width_at_0_K_eV": {"HSE06": 0.6, "DD-r²SCAN": 0.62, "HISS": 0.64, "r²SCAN": 0.57}, "absorbed_light_that_frees_the_carrier_eV": {"DD-r²SCAN": 6.57}, "doubts_on_the_cross_section": "In HSE06 the capture releases over three times its relaxation energy, where one vibration gives far too little, and other routes usually take over. An attractive centre often captures much faster through its hydrogen-like states.", "direct_multiphonon_cross_section_at_300_K_cm²": {"HSE06": "under 1e-24", "DD-r²SCAN": "under 1e-24", "HISS": "under 1e-24", "r²SCAN": "under 1e-24"}, "in_HSE06": {"coupling_eV_per_u½Å": 0.02, "coupling_taken_at": "B_Al–Li_Al(+2)", "Sommerfeld_factor_at_300_K": 22.0}}, "hole_capture": {"reaction": "B_Al–Li_Al(+1) + h⁺ → B_Al–Li_Al(+2)", "centre": "repulsive", "energy_released_eV": {"HSE06": 0.35, "DD-r²SCAN": 0.89, "HISS": 0.82, "r²SCAN": -0.11}, "barrier_rests_on_an_extended_curve_in": "DD-r²SCAN", "barrier_on_the_curves_eV": {"HSE06": 0.06, "DD-r²SCAN": 0.0, "HISS": 0.01}, "Marcus's_barrier_eV": {"HSE06": 0.06, "DD-r²SCAN": 0.0, "HISS": 0.01, "r²SCAN": 0.2}, "emitted_light_eV": {"DD-r²SCAN": 0.07}, "absorbed_light_that_frees_the_carrier_eV": {"HSE06": 1.25, "DD-r²SCAN": 1.86, "HISS": 1.85, "r²SCAN": 0.6}, "direct_multiphonon_cross_section_at_300_K_cm²": {"HSE06": 7.9e-18, "DD-r²SCAN": 4.8e-17, "HISS": 4.1e-17, "r²SCAN": 1.4e-20}, "its_range_among_the_hybrids_in_decades": 0.8, "in_HSE06": {"coupling_eV_per_u½Å": 0.1, "coupling_taken_at": "B_Al–Li_Al(+2)", "Sommerfeld_factor_at_300_K": 0.0011, "coefficient_at_300_K_cm³_per_s": 7.3e-11, "cross_section_cm²": {"150 K": 9e-19, "450 K": 2.3e-17}, "its_activation_energy_near_300_K_eV": 0.07}}, "agreement_between_methods": {"the_level_lies": {"in the gap's lower half": "HSE06, DD-r²SCAN and HISS", "outside the gap": "r²SCAN"}, "the_lower_barrier_on_the_curves_is": {"the hole's": "HSE06, DD-r²SCAN, HISS and r²SCAN"}, "the_electron's_capture_is": {"inverted": "HSE06, DD-r²SCAN, HISS and r²SCAN"}, "the_hole's_capture_is": {"not inverted": "HSE06, HISS and r²SCAN", "inverted": "DD-r²SCAN"}, "range_of_λ_among_the_hybrids_as_percent_of_its_mean": 24}, "atoms_in_HSE06": {"orbital_that_takes_the_carrier": "By Löwdin's projections at x = 0.5 and one k-point, which can make like atoms differ, it has 64% on N7 (mostly p) and 7% on N6 (mostly p), and 4% on the half of the atoms that is furthest from the defect.", "bonds_and_near_distances_that_change_most_Å_from_+2_to_+1": ["N7–Li1 2.134 → 1.916", "Al4–N7 1.910 → 1.827", "Al5–N7 1.888 → 1.816", "Al3–N7 1.900 → 1.833", "N5–Li1 1.858 → 1.910", "Al2–N8 2.309 → 2.356"], "columns": "atom | place at x = 0, in Å from the defect's middle | move to x = 1, in Å | moments at x = 0 and 1, in μB | Bader charges likewise", "nearest_atoms": ["B1 | 0.03 -1.37 0.47 | 0.00 0.00 0.00 | 0.03 0.03 | 2.26 2.26", "Li1 | 1.43 1.54 0.23 | 0.03 0.10 0.01 | 0.03 0.00 | 0.87 0.86", "N1 | -1.12 -0.78 -0.25 | 0.00 -0.01 -0.01 | 0.60 0.60 | -1.05 -1.05", "N2 | -1.95 -1.90 -0.51 | 0.00 -0.01 -0.01 | 0.16 0.16 | -1.49 -1.50", "N3 | 1.10 -2.01 -0.30 | 0.00 0.00 0.00 | 0.01 0.01 | -2.41 -2.41", "N4 | -0.20 -1.25 1.92 | 0.00 -0.01 0.00 | 0.04 0.04 | -2.39 -2.39", "N5 | 2.84 0.57 -0.48 | 0.01 -0.02 0.01 | 0.01 0.00 | -2.44 -2.44", "N6 | 1.21 1.51 2.12 | 0.01 -0.02 0.04 | 0.03 0.00 | -2.42 -2.44", "Al1 | -2.09 1.44 0.18 | 0.01 0.03 0.00 | 0.01 0.01 | 2.44 2.44", "N7 | 1.22 3.53 -0.53 | -0.01 -0.12 0.05 | 0.67 0.00 | -1.81 -2.45", "Al2 | -0.35 0.60 -2.99 | 0.01 0.01 0.03 | 0.01 0.01 | 2.46 2.46", "Al3 | 2.84 4.23 0.18 | -0.09 -0.03 -0.04 | 0.03 0.00 | 2.48 2.48", "Al4 | 1.22 3.31 -2.43 | -0.01 0.00 0.12 | 0.03 0.00 | 2.49 2.48", "Al5 | -0.39 4.20 0.18 | 0.08 -0.03 -0.04 | 0.03 0.00 | 2.48 2.48", "N8 | -0.34 0.61 -5.30 | 0.00 0.00 -0.01 | 0.00 0.00 | -2.50 -2.50"]}, "curves_in_HSE06": {"columns": "x | Q in u½Å | the cell's energy in eV above its own minimum, of B_Al–Li_Al(+2) | of B_Al–Li_Al(+1). Brackets mark a point that the curve leaves out, as one charge's electrons are changing their state there or before it, and a dash one that wasn't obtained.", "points": ["-2.15 | -2.72 | 2.586 | –", "-1.56 | -1.97 | 1.391 | –", "-1.01 | -1.28 | 0.596 | (2.531)", "-0.49 | -0.62 | 0.142 | 1.508", "0.00 | 0.00 | 0.000 | 0.701", "0.25 | 0.32 | 0.036 | 0.401", "0.50 | 0.63 | 0.143 | 0.182", "0.75 | 0.95 | 0.306 | 0.046", "1.00 | 1.27 | (0.453) | 0.000", "1.44 | 1.82 | (0.646) | 0.149", "1.87 | 2.37 | (1.119) | 0.614", "2.30 | 2.91 | (1.925) | 1.417", "2.73 | 3.46 | (3.130) | 2.621"]}, "host_crystal": {"primitive_cell_Å": ["3.1071 0.0000 0.0000", "-1.5536 2.6908 0.0000", "0.0000 0.0000 4.9789"], "supercell_matrix": [[-4, 0, 0], [1, -2, 2], [2, 5, 0]], "nearest_image_Å": 12.4, "means_over_directions_in_r²SCAN": {"optical_permittivity": 4.24, "static_permittivity": 8.23, "mean_longitudinal_optical_phonon_meV": 113}, "masses_of_one_band_and_valley_in_HSE06": {"electron": {"density_of_states": 0.3, "harmonic_mean": 0.3}, "hole": {"density_of_states": 1.6, "harmonic_mean": 0.64}}}, "notes_on_the_results": {"notes_with_values_in_HSE06_unless_they_name_another_method": ["The search for starts, in HSE06 or r²SCAN, met a state well under its own lowest B_Al–Li_Al(+2), at this charge or another, in which the host had rearranged further or another defect had formed. That state wasn't taken as a start.", "In the search for starts B_Al–Li_Al(+2) had another spin within 0.1 eV, so its spin is undecided.", "The search for starts, in HSE06 or r²SCAN, met a state well under its own lowest B_Al–Li_Al(+1), at this charge or another, in which the host had rearranged further or another defect had formed. That state wasn't taken as a start.", "In the search for starts B_Al–Li_Al(+1) had another spin within 0.1 eV, so its spin is undecided.", "In r²SCAN the search's lowest B_Al–Li_Al(+1) had a net spin of 3 μB, but that method's values here are at HSE06's spin.", "In HSE06 and DD-r²SCAN the carrier changes its orbital on the defect between the minima. The curves keep to one orbital, so barriers beyond that change are less sure.", "In r²SCAN the level lies outside the gap, so one of the two charges would give up its carrier to a band."]}, "run_times": ["HSE06 relaxation and search for lower electronic states in our DFT code, 3 runs (160 atoms): 17 to 35 s each on one H100.", "HSE06 in our DFT code: both charges' relaxations, the points of both curves, and the searches for lower electronic states (160 atoms): 180 s on one H100.", "HSE06 relaxation of the perfect supercell, and band edges in the primitive cell, in our DFT code (160 atoms): 16 s on one H200.", "HSE06 electron–phonon couplings with the band edges in our DFT code (160 atoms): 101 s on one H100.", "DD-r²SCAN in our DFT code: both charges' relaxations, the points of both curves, and the searches for lower electronic states (160 atoms): 204 s on one H100.", "DD-r²SCAN relaxation of the perfect supercell, and band edges in the primitive cell, in our DFT code (160 atoms): 17 s on one H200.", "HISS in our DFT code: both charges' relaxations, the points of both curves, and the searches for lower electronic states (160 atoms): 274 s on one H100.", "HISS relaxation of the perfect supercell, and band edges in the primitive cell, in our DFT code (160 atoms): 34 s on one H200.", "r²SCAN in our DFT code: both charges' relaxations, the points of both curves, and the searches for lower electronic states (160 atoms): 523 s on 32 vCPUs (Intel Xeon 6975P-C).", "r²SCAN relaxation of the perfect supercell, and band edges in the primitive cell, in our DFT code (160 atoms): 12 s on one H200."]}